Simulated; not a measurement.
{"formula": "CeRu4Sb12", "space_group": "Im-3", "property": "a calculation that gave no result", "of": "relaxed structure and ground state", "method": {"name": "AM05", "program": "VASP 6.6.1", "in_general": "The crystal is relaxed with density functional theory in VASP, a plane-wave PAW code, using AM05, a GGA functional, with spin. DFT starts from a learned potential's guess (PET-MAD or PET-OMat) where that lies near the starting structure, and from the starting structure too where the guess goes far. A few collinear magnetic orders are tried wherever a moment survives, and the relaxation keeps the starting symmetry unless such an order lowers it. All this is at 0 K, for perfectly ordered crystals, without zero-point energy, spin–orbit coupling, a Hubbard U or long-range dispersion forces. VASP gives the energies, forces and stresses, and our own optimiser moves the atoms and the cell, with the stress corrected for the finite cutoff."}, "notes": ["Its times may leave out other runs that it had begun."], "structure": {"relaxed_in": null, "starting_structure": "a calculated one from the Materials Project", "before_relaxation": {"space_group": "Im-3", "cell": {"a": 9.377}, "sites": [["Ce", "2a", 0, 0, 0], ["Ru", "8c", 0.25, 0.25, 0.25], ["Sb", "24g", 0, 0.158, 0.3383]]}}, "notes_on_the_results": {"notes": ["The electrons did not reach self-consistency."]}, "run_times": {"this_calculation": ["VASP, AM05 single point (17 atoms, 3×3×3 k-mesh, spin-polarised, light settings): 3.5 min on 32 vCPUs (Intel Xeon).", "The learned potential PET-OMat, finite-difference Hessian to precondition DFT's relaxation (17 atoms): 9 s on 4 vCPUs (Intel Xeon).", "VASP, AM05 relaxation, with its SCF unconverged, 2 runs (17 atoms, 4×4×4 k-mesh, spin-polarised): 34 to 61 min each on 32 vCPUs (AMD EPYC).", "VASP, check of an input that wasn't run, unfinished: 2 s on 32 vCPUs (Intel Xeon).", "Together these used 52 vCPU-hours."]}}